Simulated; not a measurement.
{"formula": "Zr4Ir7Sn6", "space_group": "Im-3m", "property": "relaxed structure and formation energy", "method": {"name": "r²SCAN", "program": "our DFT code", "known_error": "On alloys and other crystals with few anions or none in our tests, it missed measured formation enthalpies by 0.05 eV per atom and volumes by 1.5% on average. Its competing phases and elements may have used any of our builds. Put on one zero, their energies agreed within 0.13 meV per atom in nine of ten, but about one magnetic run in fifty ended in another state."}, "notes": ["A learned potential took the relaxation's first steps, and DFT finished it. No distortion of lower symmetry was looked for, except any that an order of spins or orbitals brings, so the crystal may be unstable against one.", "The values with spin–orbit coupling rest on a further run, with no atom moved. All the others leave it out. In our tests on six compounds, our DFT code and VASP differed by 0.01 eV per atom on average in the coupling's effect on the formation energy.", "The hull is built from a list of measured and predicted phases of these elements, in the same method. Most of those were relaxed by a learned potential and then loosely by DFT, which in a few left the potential's cell as it was.", "In our tests the cohesive energies of 22 transition metals missed by 0.4 eV per atom on average, and a compound carries its elements' errors in proportion.", "The states at the Fermi level are averaged over about 0.1 eV.", "A label such as Ir1 counts that element's sites, in the structure's order.", "The formation energy is relative to ω-Zr (lower in r²SCAN than its usual form), fcc Ir and grey Sn.", "Our list of phases has no other structure of this formula, so none was compared.", "r²SCAN puts grey tin, the reference for Sn, about 0.1 eV per atom too far below white tin, the metal (against the real difference in Mehl et al., arXiv:2010.07168). So a metal's formation energy can be about 0.1 eV too high for each Sn atom, as our fit to measured intermetallics also finds, with a wide scatter. That changes its energy above the hull only where elemental Sn is a competing phase."], "structure": {"cell": {"a": 8.561}, "sites": [["Zr", "8c", 0.25, 0.25, 0.25], ["Ir", "2a", 0, 0, 0], ["Ir", "12d", 0.25, 0, 0.5], ["Sn", "12e", 0.3114, 0, 0]], "relaxed_in": "r²SCAN", "before_relaxation": {"source": "a guess, made by putting other elements into a known structure and scaling its cell", "space_group": "Im-3m", "cell": {"a": 8.712}, "sites": [["Zr", "8c", 0.25, 0.25, 0.25], ["Ir", "2a", 0, 0, 0], ["Ir", "12d", 0.25, 0, 0.5], ["Sn", "12e", 0.3191, 0, 0]]}}, "values": {"formation_energy_eV_per_atom": -0.574, "energy_above_hull_meV_per_atom": 126, "cohesive_energy_eV_per_atom": 6.0, "band_gap_eV": 0.0, "states_at_fermi_level_per_eV_per_atom": 0.3, "unenhanced_sommerfeld_coefficient_mJ_per_K2_per_mol_of_atoms": 0.71, "density_g_per_cm3": 12.82, "volume_Å3_per_atom": 18.46, "magnetic_order": "none", "formation_energy_with_spin_orbit_eV_per_atom": -0.555, "band_gap_with_spin_orbit_eV": 0.0, "states_at_fermi_level_with_spin_orbit_per_eV_per_atom": 0.34, "dimensions_of_bonding": 3, "is_polar": false, "nearest_neighbours_Å": {"Ir–Sn": 2.67, "Zr–Ir": 3.03}, "neighbours": {"Zr": "6 Ir at 3.03 Å and 6 Sn at 3.07 Å [distorted cuboctahedron]", "Ir1": "6 Sn at 2.67 Å [octahedron]", "Ir2": "4 Sn at 2.68 Å, 4 Ir at 3.03 Å and 4 Zr at 3.03 Å [cuboctahedron]", "Sn": "5 Ir (1 at 2.67 and 4 at 2.68 Å) and 4 Zr at 3.07 Å"}, "shortest_distances_of_other_pairs_Å": {"Sn–Sn": 3.23}, "lowest_mixture_of_other_formulas": [{"formula": "ZrIrSn", "space_group": "P-62c", "share_of_atoms": 0.504, "formation_energy_eV_per_atom": -0.832, "structure_is_from": "the Materials Project"}, {"formula": "Zr2Ir5Sn", "space_group": "Pbam", "share_of_atoms": 0.269, "formation_energy_eV_per_atom": -0.793, "structure_is_by_analogy": true}, {"formula": "IrSn2", "space_group": "Fm-3m", "share_of_atoms": 0.227, "formation_energy_eV_per_atom": -0.298, "structure_is_from": "the Materials Project"}], "energy_above_that_mixture_meV_per_atom": 126}, "notes_on_the_results": {"notes": ["No lower state came from starting with parallel spins."]}, "run_times": {"relaxation_and_ground_state": ["The learned potential PET-MAD, first guess at the structure, which DFT may not use (17 atoms): 8 s on 4 vCPUs (AMD EPYC).", "Our DFT code, r²SCAN single point, 5 runs (17 atoms): from 12 s (5×5×5 k-mesh, light settings) to 29 s (7×7×7 k-mesh) on 4 vCPUs (Intel Xeon), summing to 1.8 min.", "Our DFT code, r²SCAN relaxation (17 atoms, 5×5×5 k-mesh, 4 steps): 7 s on 16 vCPUs (Intel Xeon).", "Our DFT code, r²SCAN single point with band energies (17 atoms, 6×6×6 k-mesh, bands at 47 k-points): 16 s on 16 vCPUs (Intel Xeon).", "Our DFT code, r²SCAN single point with density of states (17 atoms, 4×4×4 k-mesh, 8×8×8 k-mesh for the density of states): 36 s on 4 vCPUs (Intel Xeon).", "Our DFT code, r²SCAN+SOC single point with density of states (17 atoms, 4×4×4 k-mesh, 8×8×8 k-mesh for the density of states): 36 s on 16 vCPUs (Intel Xeon).", "Together these used 26 vCPU-minutes."]}}